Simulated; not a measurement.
{"formula": "ZnGaVO4", "space_group": "C2/m", "property": "effective masses", "method": {"name": "r²SCAN+U without spin–orbit coupling or phonons, as the bare bands' conductivity masses, averaged over each edge's carriers at 300 K", "program": "The DFT code and BoltzTraP2 26.3.1"}, "notes": ["A carrier's mass is the harmonic mean over directions.", "The distance to the next band is the least at one k-point, among the states within 0.1 eV of the edge.", "The moments are held in their order, which a real crystal may have lost at 300 K. Another order, even of nearly the same energy, can halve or double a heavy mass.", "Values are capped at 50 mₑ. A heavier mass is only rough, and the interpolation's noise can make it far too light.", "These masses can depend strongly on the U, and with the same U two codes differed by a quarter in one of our tests. Real carriers in such a crystal may hop as small polarons, which are left out.", "The remaining notes are on the crystal's structure and ground state.", "In our tests on oxides, the gap in r²SCAN with a U missed measured ones by 0.5 eV on average, and was about as often too wide as too narrow.", "r²SCAN+U can choose the wrong magnetic order, or give one to a crystal that really has none.", "With a U, an order of the d orbitals can distort a crystal far more than it really does."], "caution": "Some of these results are doubtful; see the notes after them.", "structure": {"cell": {"a": 10.323, "b": 5.893, "c": 5.875, "beta": 124.44}, "sites": [["Zn", "4i", 0.3759, 0, 0.6259], ["Ga", "2a", 0, 0, 0], ["Ga", "2c", 0, 0, 0.5], ["V", "4e", 0.25, 0.25, 0], ["O", "4i", 0.2347, 0, 0.7538], ["O", "4i", 0.2376, 0, 0.2171], ["O", "8j", 0.0087, 0.2259, 0.7594]], "relaxed_in": "r²SCAN+U (U = 1 eV on V)", "starting_structure": "a calculated one from the Alexandria database"}, "values": {"electron_mass_mₑ": 3.8, "electron_masses_by_direction_mₑ": {"along b": 2.1, "at 7° from c": 3.8, "at 7° from the normal to the bc plane": 28}, "electron_density_of_states_mass_mₑ": 3.8, "effective_density_of_conduction_states_at_300_K_per_cm3": 1.9e+20, "distance_to_the_next_conduction_band_of_its_spin_eV": 0.71, "hole_mass_mₑ": 11, "hole_masses_by_direction_mₑ": {"along b": 4.6, "at 16° from the normal to the ab plane": 30, "at 16° from a": "over 50"}, "hole_density_of_states_mass_mₑ": 16, "effective_density_of_valence_states_at_300_K_per_cm3": 1.6e+21, "distance_to_the_next_valence_band_of_its_spin_eV": 0.0}, "ground_state": {"method": "r²SCAN+U", "program": "dft", "energy_above_hull_meV_per_atom": 16, "magnetic_order": "antiferromagnetic"}, "notes_on_the_results": {"notes": ["Holes: 4.63 mₑ along b, 29.9 at 16° from the normal to the ab plane and 84 at 16° from a, with a harmonic mean of 11.5. Their density-of-states mass, with all bands and valleys, is 16.2 mₑ. At the edge's own wavevector, the next band of its spin lies 0.15 eV lower. Among the states within 0.1 eV of the edge, that vertical distance falls to zero.", "The gap of these bands, 1.25 eV, is well under HSE06's, 2.78, but HSE06 can overstate the gaps of such compounds, so either may be the nearer.", "The magnetic cell is twice as large as the crystal's primitive cell. That folds the bands, so the next band can be the same one, brought from another wavevector.", "The remaining notes are on the crystal's structure and ground state.", "The crystal's structure is within 0.1 Å of space group Imma.", "The crystal's relaxation began in space group Imma with 14 atoms in the primitive cell, and didn't keep that symmetry."], "on_the_method": {"known_error": "We have no test on magnets or on bands as narrow as its electrons' and holes', whose masses depend strongly on the functional and the U, and whose real carriers often hop as small polarons."}}, "run_times": {"this_property": ["r²SCAN+U single point with band energies, 6 runs (28 atoms, 140 k-points, spin-polarised): from 20 s (bands at 1 k-point) to 95 s (bands at 320 k-points) on 16 vCPUs (AMD EPYC), summing to 6.0 min.", "BoltzTraP2, band interpolation and Boltzmann transport (28 atoms, 12 bands, 550 irreducible k-points): 8 s on 4 vCPUs (AMD EPYC).", "Together these used 97 vCPU-minutes."]}}